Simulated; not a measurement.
{"formula": "Sc8Sb3PTe4", "space_group": "R-3m", "property": "Bader charges", "method": {"name": "r²SCAN, with Bader's analysis of the density", "program": "our DFT code", "known_error": "In our tests on over 100 crystals, our DFT code's and VASP's mean charges of an element differed by 0.01 e in the median, and by about 0.3 e at most, in perchlorates, where our DFT code's match a calculation with all the electrons."}, "notes": ["Sites are numbered by element in the order of the structure's list, and are given only where an element's atoms differ by 0.05 e or more.", "A Bader charge is not an oxidation state: in a salt it's usually smaller, and in an alloy it also counts how the atoms share the space.", "Our own script averages the atoms' charges, and gives any maximum of the density on a bond between two like atoms of a non-metal or metalloid to those atoms.", "Electrons between the atoms, as in an electride, count as an atom's unless the density has a maximum there.", "The values leave out spin–orbit coupling."], "structure": {"cell": {"a": 8.211, "c": 20.301}, "sites": [["Sc", "6c", 0, 0, 0.2456], ["Sc", "18h", 0.1552, 0.8448, 0.574], ["Sb", "9d", 0.5, 0, 0.5], ["P", "3b", 0, 0, 0.5], ["Te", "3a", 0, 0, 0], ["Te", "9e", 0.5, 0, 0]], "relaxed_in": "r²SCAN", "starting_structure": "a calculated one from the Alexandria database"}, "values": {"mean_charges_e": {"Sc": 1.58, "Sb": -1.7, "P": -2.07, "Te": -1.36}, "charges_of_unlike_sites_e": {"Te1": -1.29, "Te2": -1.39}, "mean_basin_volumes_Å3": {"Sc": 12.2, "Sb": 37.6, "P": 30.8, "Te": 38.5}}, "ground_state": {"method": "r²SCAN", "program": "our DFT code", "energy_above_hull_meV_per_atom": 50, "magnetic_order": "none"}, "run_times": {"this_property": ["Our DFT code, r²SCAN single point with Bader charges (16 atoms, 8×8×8 k-mesh): 22 s on 16 vCPUs (AMD EPYC)."]}}